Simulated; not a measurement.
{"formula": "IrSbS", "space_group": "P2_13", "property": "surface energy and band edges", "of": {"face": "(1 0 0)", "termination": "SbS, with Ir at 0.65 Å beneath it as cut"}, "method": {"name": "r²SCAN on a slab, with HSE06 for the band edges that are marked so", "program": "dft", "known_error": "In our tests on ten faces, ionisation energies were on average 0.4 eV off in HSE06 and 0.8 in r²SCAN, and up to 1.1 and 1.7 too low (MgO), and seven faces' affinities 0.3 and 0.4 eV off on average, and up to 0.9 and 1.2; the surface energy is untested."}, "notes": ["The band edges are the crystal's own, and leave out the face's states in the gap.", "The cut breaks 5.4 Ir–S (2.47 Å) and 5.4 Ir–Sb (2.59 Å) bonds per nm², for the two new faces together.", "The slab is bare and stoichiometric. A learned potential (PET-OMat) chose its cut and starting positions, from which r²SCAN relaxed it, with its middle held. A reconstruction may have been missed.", "The remaining notes are on the crystal's structure and ground state.", "The gap in r²SCAN is typically 20 to 30% too narrow, by our tests.", "With spin–orbit coupling a gap in r²SCAN is usually too narrow, so it needn't be nearer the real one than the gap without."], "values": {"surface_energy_J_per_m2": 1.25, "ionisation_energy_eV": 5.61, "electron_affinity_eV": 3.89, "ionisation_energy_hse06_eV": 5.87, "electron_affinity_hse06_eV": 3.66, "gap_at_face_eV": 0.66, "filled_surface_states_above_valence_top_eV": 0.48, "empty_surface_states_below_conduction_bottom_eV": 0.58, "tensile_surface_stress_averaged_over_directions_N_per_m": 0.1, "outer_atoms_move_out_from_slab_middle_A": {"S": -0.12, "Sb": 0.06}}, "structure": {"cell": {"a": 6.073}, "sites": [["Ir", "4a", 0.0119, 0.0119, 0.0119], ["Sb", "4a", 0.3779, 0.3779, 0.3779], ["S", "4a", 0.6164, 0.6164, 0.6164]], "relaxed_in": "r²SCAN", "starting_structure": "a calculated one from the Materials Project", "slab": {"atoms": 36, "thickness_A": 18.2, "surface_cell": {"a": 6.07, "b": 6.07, "gamma": 90.0}}}, "ground_state": {"method": "r²SCAN", "program": "dft", "energy_above_hull_meV_per_atom": 0, "magnetic_order": "none"}, "notes_on_the_results": {"notes": ["The band edges in HSE06 rest on its gap for the crystal, of 2.21 eV. In our tests on eight semiconductors of Ru or Ir, HSE06's gaps were 0.3 eV wider than measured on average, and r²SCAN's were the nearer in six.", "The values leave out spin–orbit coupling, which takes the crystal's gap from 1.72 to 1.59 eV, and can move both band edges."]}, "run_times": {"this_property": ["The learned potential PET-OMat, first guess at the structure, which DFT may not use (12 atoms): 8 s on 4 vCPUs (AMD EPYC).", "The learned potential PET-OMat, screening and relaxations of candidate slabs, 3 runs (at most 128 atoms): from 86 s (1 face) to 4.8 min (8 faces) on 16 vCPUs (AMD EPYC), summing to 8.2 min.", "r²SCAN relaxation in a fixed cell, 10 runs (cell with vacuum): from 15 s (24 atoms, 9 k-points, 5 steps) to 2.4 min (60 atoms, 30 k-points, 5 steps) on 16 vCPUs (AMD EPYC), summing to 11 min.", "r²SCAN single point, 18 runs: from 18 s (36 atoms, 12 k-points, cell with vacuum) to 9.1 min (120 atoms, 28 k-points, cell with vacuum) on 16 vCPUs (AMD EPYC), summing to 38 min.", "r²SCAN single point, 7 runs: from 15 s (12 atoms, 150 k-points) to 44 s (36 atoms, 6 k-points, cell with vacuum) on 4 vCPUs (AMD EPYC), summing to 3.5 min.", "r²SCAN single point with band energies, 3 runs (bands at 16 k-points, cell with vacuum): from 46 s (36 atoms, 25 k-points) to 3.3 min (60 atoms, 63 k-points) on 16 vCPUs (AMD EPYC), summing to 6.2 min.", "r²SCAN single point with band energies, 2 runs (12 atoms, bands at 1 k-point): 7 s (54 k-points) and 7 s (32 k-points) on 4 vCPUs (AMD EPYC).", "HSE06 single point with band energies (12 atoms, 54 k-points, bands at 4 k-points): 53 s on 16 vCPUs (AMD EPYC).", "HSE06 single point, 4 runs (cell with vacuum): from 6.0 min (24 atoms, 9 k-points) to 43 min (36 atoms, 12 k-points) on 16 vCPUs (AMD EPYC), summing to 74 min.", "Together these used 37 vCPU-hours.", "These runs were for 6 cuts of its faces together."]}}